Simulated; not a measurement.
{"formula": "Li2SrNb2O7", "space_group": "Cmcm", "property": "refractive index and optical absorption", "method": {"name": "r²SCAN by independent particles, moved to HSE06's gap, without excitons, local fields, phonons or spin–orbit coupling", "program": "dft", "known_error": "In our tests on 54 crystals with direct gaps over 1.2 eV, it missed the refractive index measured below the gap by 3% on average, while Abbe numbers were about a quarter too high, and absorption near the edge was often only half the measured."}, "notes": ["The onsets share the error of HSE06's gap. In our tests on 25 oxides of early transition metals to which it gave 2 to 4 eV, HSE06 missed the measured gap, mostly an edge of absorption, by 0.4 eV on average, and was usually too wide.", "Coordinates of k are in the reciprocal axes of the conventional cell.", "The remaining notes are on the crystal's structure and ground state.", "The gap in r²SCAN is typically 20 to 30% too narrow, by our tests."], "structure": {"cell": {"a": 17.985, "b": 5.601, "c": 5.588}, "sites": [["Li", "8e", 0.2383, 0, 0], ["Sr", "4c", 0, 0.2445, 0.25], ["Nb", "8g", 0.1161, 0.7457, 0.25], ["O", "4c", 0, 0.7951, 0.25], ["O", "8e", 0.1168, 0, 0], ["O", "8e", 0.4046, 0, 0], ["O", "8g", 0.219, 0.7184, 0.25]], "relaxed_in": "r²SCAN", "starting_structure": "a measured one from the Crystallography Open Database"}, "values": {"refractive_index_at_long_wavelengths": 2.11, "electronic_permittivity": 4.46, "refractive_index_at_589_nm": 2.18, "refractive_index_at_589_nm_by_polarisation": {"along a": 2.19, "along b": 2.18, "along c": 2.17}, "birefringence_at_long_wavelengths": 0.03, "birefringence_at_589_nm": 0.02, "abbe_number": 22, "onset_of_direct_absorption_at_1_per_μm_eV": 4.01, "onset_above_band_gap_eV": 0.83, "onset_of_direct_absorption_at_10_per_μm_eV": 4.32, "direct_absorption_at_589_nm_per_μm": 0, "efficiency_of_an_ideal_solar_cell_0.5_μm_thick_by_direct_absorption_percent": 1.0}, "ground_state": {"method": "r²SCAN", "program": "dft", "energy_above_hull_meV_per_atom": 6, "magnetic_order": "none"}, "notes_on_the_results": {"notes": ["Every transition is moved up by 0.94 eV, which makes the least direct gap 3.18 eV, as in HSE06. That is also its band gap.", "The transition across r²SCAN's least direct gap, at the zone-boundary point k = (1, 0, 0), is forbidden or nearly so: its Kane energy 2|p|²/m is under 0.01 eV. The first transition at that point whose mean Kane energy is 1 eV or more lies 1.01 eV higher.", "Direct absorption that is under 1 per μm, but can still matter in a thick piece, begins at the least direct gap of 3.18 eV.", "Some polarisation reaches 1 per μm at 3.63 eV, and at 4.74 eV all of them do, a spread of 1.11 eV. By axis, it is first reached at 4.74 eV along a, 3.63 eV along b and 3.65 eV along c. In between, the strongest absorption falls back to 1.2 per μm, at 3.91 eV.", "Up to 10 eV, the mean ε₂, smoothed by 0.1 eV, has a peak of 7.1 at 6.4 eV.", "Sunlight (AM1.5G) offers 1.1 mA/cm² above the band gap of 3.18 eV, of which a film 500 nm thick on a mirror, with no reflection at its front, absorbs 0.4. With only the radiative loss of a perfect absorber with that gap, a film's efficiency would be 1.0%."]}, "run_times": {"this_property": ["HSE06 single point with band energies (24 atoms, 36 k-points, bands at 4 k-points): 33 s on 16 vCPUs (AMD EPYC).", "r²SCAN single point with independent-particle optics, 2 runs (24 atoms, 75 k-points): 29 s (1 k-point for the optics, 63 empty bands) and 7.2 min (95 empty bands, k·p interpolation between the k-points) on 4 vCPUs (AMD EPYC).", "Together these used 40 vCPU-minutes."]}}